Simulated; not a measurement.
{"formula": "Cs3Sr4F12", "space_group": "Im-3", "property": "band gap", "method": {"name": "HSE06, without phonons or spin–orbit coupling", "program": "dft", "known_error": "In our tests HSE06 and r²SCAN disagreed on which magnets are half-metals, as on Co₂MnSi and Co₂FeSi, and we have no test of one spin's gap against measurement."}, "notes": ["HSE06 exaggerates a metal's splitting of the spins, and can make a half-metal of one that really has no such gap, or no moments.", "The calculation keeps the crystal's symmetry, so it could miss a gap that needs orbitals or charges to order, or atoms to pair.", "The remaining notes are on the crystal's structure and ground state.", "r²SCAN can give a metal moments that are too large, or that the real one lacks, and can choose the wrong order."], "caution": "The crystal's structure or ground state is in some doubt; see the notes after the results.", "values": {"band_gap_eV": 0.0, "gap_of_one_spin_eV": 8.61}, "structure": {"cell": {"a": 9.541}, "sites": [["Cs", "6b", 0, 0.5, 0.5], ["Sr", "8c", 0.25, 0.25, 0.25], ["F", "24g", 0, 0.2467, 0.2801]], "relaxed_in": "r²SCAN", "starting_structure": "a calculated one from the Alexandria database"}, "ground_state": {"method": "r²SCAN", "program": "dft", "energy_above_hull_meV_per_atom": 104, "band_gap_eV": 0.0, "magnetic_order": "ferromagnetic", "kind_of_order_is_decided_in_this_method": false}, "notes_on_the_results": {"notes": ["It is a half-metal in HSE06: the majority spin has a gap of 8.61 eV, with the Fermi level about 0.5 eV above the gap's lower edge.", "In r²SCAN it is a half-metal too.", "The remaining notes are on the crystal's structure and ground state.", "The magnetic order is undecided, since the lowest states are too close to rank with confidence.", "The crystal's carriers and moments are those of holes in its anions' p bands. A functional without exact exchange spreads such holes too far, and so can a hybrid on the same symmetric structure. A real crystal would probably trap them, on single anions or in bonds between two, and not be a magnetic metal."]}, "run_times": {"this_property": ["HSE06 single point with band energies (19 atoms, 32 k-points, bands at 1 k-point, spin-polarised): 74 s on 16 vCPUs (Intel Xeon)."]}}